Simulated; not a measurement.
{"material": "amorphous SiO₂/largely crystalline HfO₂ with an oxide layer of 50% Be and 50% In", "family": "dipole layers between amorphous silica and largely crystalline hafnia", "design": {"dopant": "Be", "codopant": "In", "share": 50}, "added_cations_1e14_per_cm2": {"Be": 3.63, "In": 3.63}, "method": "Learned potentials made this structure. NEP89 quenched the two films, and PET-MAD relaxed them, and then, with every mass set to 25 u, melted the middle of the stack at 5000 K, held it at 3200 K for 4.5 ps, cooled it to 1400 K in 9 ps and then to 100 K, and relaxed it. r²SCAN at 500 eV (PAW, Γ point, dipole correction) then relaxed it for up to 12 steps, towards 0.12 eV/Å. Atoms tagged 0 stayed where the potentials put them, and those tagged 2 moved as one body. The undoped stacks' and crystalline oxides' values were calculated beforehand in the DFT code, with the same PAW files. A threshold shift is the vacuum step of a blank, which is the same stack with a layer of HfO₂, less this stack's.", "check_against_measurements": "This method missed its check: for six elements, differences between mean shifts were 0.32 V off, where 0.25 was allowed and predicting no change gives 0.44. That supports a large change's direction, and not its size. The other quantities are unchecked. No measured shift was compared for Be. No measured shift was compared for In.", "limits": "There is no silicon channel, gate metal or fixed charge, and the layer was put at the interface by hand. The potentials have no explicit long-range electrostatics. PET-MAD's energies favour large dipoles more than r²SCAN's do, so it probably exaggerates differences between layers. The slab's free faces can set its gap. The melt's height is fixed by an assumed volume for each oxide, which the added thickness mostly repeats.", "note": "This is one small glass. Its step scatters from glass to glass by 0.6 to 1.2 V, depending on the layer, so only the mean of many is a prediction. A state's shares are as the DFT code divides it among the atoms, and another division would give other shares.", "zero_of_the_shifts": "The blank only adds HfO₂ to HfO₂, which should shift nothing, yet its vacuum step lies 0.26 ± 0.05 V from that of the stack with no layer, for an unknown cause. So the zero of these shifts is unsure by about that much, and those from the blank were mostly more negative than the measured ones. This layer's mean shift is negative from the blank and positive from the stack with no layer, so the calculation doesn't show which way it moves a threshold.", "threshold_shift_of_all_cells_V": {"mean": -0.078, "standard_error": 0.077, "cells": 125, "mean_from_the_stack_with_no_layer": 0.182}, "r2SCAN": {"vacuum_step_hafnia_less_silica_eV": -1.698, "slab_gap_eV": 3.33, "highest_filled_state_shares": {"Si": 0.03, "O": 0.94, "Hf": 0.01, "In": 0.01, "Be": 0.01}, "lowest_empty_state_shares": {"Si": 0.04, "O": 0.52, "Hf": 0.03, "In": 0.38, "Be": 0.02}, "threshold_shift_V": 0.302, "largest_force_left_eV_per_angstrom": 0.114, "dopants": {"Be": {"effective_coordination_number": 2.94, "oxygen_bond_angstrom": 1.545, "share_of_its_oxygens_on_Si": 0.45, "share_of_its_oxygens_on_Hf": 0.55}, "In": {"effective_coordination_number": 3.73, "oxygen_bond_angstrom": 2.063, "share_of_its_oxygens_on_Si": 0.79, "share_of_its_oxygens_on_Hf": 0.29}}, "Si_O_Si_bridges": 41, "oxygens_on_one_Si": 14, "O_O_bonds": 0}, "structure_from_the_learned_potentials": {"cell_angstrom": [10.5, 10.5, 28.0], "elements": "Si O O Si O O O O O O O O O O Si O O O O Si O Si O Si O O O Si O O Si O Si Si O O O O O Si O O Si Si Si Si Si O O O O O O Si Si O O O Si Si Si Si O O O O O O Si Si O O O O Hf O O Hf Hf O O Hf O O O O O Hf Hf O O Hf Hf O O Hf O O O O O Hf O O O Hf Hf Hf O O Hf O O O Hf O O O O O O O O Hf O Hf Hf Hf Hf O O O O O O O O Hf Hf Hf Hf O O O In O O In O In Be O O In O Be Be O O O O Be", "tags": "100111110011010010000000101011011001100100010100000110010011110011111001221221222221111112221121211121212221121212221122112211212111221212221111111111111111111111", "positions_angstrom": [[5.442, 5.527, 9.931], [6.033, 1.217, 6.291], [3.886, 8.082, 8.606], [4.086, 4.529, 12.475], [1.424, 1.562, 12.256], [1.098, 6.556, 11.797], [10.111, 0.556, 9.683], [6.63, 4.55, 10.393], [4.447, 2.524, 8.017], [1.002, 2.716, 5.254], [3.707, 2.979, 12.314], [5.535, 4.7, 13.18], [8.086, 0.843, 7.976], [1.646, 8.069, 9.832], [3.244, 1.565, 8.547], [6.092, 9.52, 7.823], [0.562, 4.167, 12.232], [9.304, 9.105, 8.025], [6.905, 5.936, 6.019], [1.547, 9.244, 5.857], [5.449, 5.414, 8.27], [9.769, 4.477, 8.486], [0.288, 3.91, 7.386], [2.596, 6.413, 5.98], [8.047, 2.983, 11.953], [10.462, 9.365, 5.578], [8.054, 9.53, 10.283], [6.982, 0.121, 6.993], [3.08, 5.075, 13.731], [4.148, 5.116, 10.916], [2.14, 1.703, 5.868], [8.992, 5.395, 11.301], [5.151, 8.286, 11.301], [4.805, 9.402, 8.794], [7.857, 9.764, 5.924], [8.856, 3.509, 9.432], [3.579, 7.931, 11.739], [8.753, 5.523, 7.796], [1.642, 5.239, 5.382], [2.941, 1.66, 11.778], [5.622, 3.816, 6.118], [9.032, 7.354, 5.962], [8.516, 5.862, 6.232], [6.264, 1.178, 15.388], [4.952, 2.414, 6.466], [7.951, 9.104, 11.873], [9.152, 8.893, 6.39], [4.192, 6.049, 5.961], [2.104, 0.169, 5.316], [2.278, 7.878, 5.275], [9.487, 4.816, 5.371], [2.968, 1.73, 10.137], [1.114, 9.03, 12.286], [5.515, 5.344, 6.634], [2.284, 7.912, 8.358], [5.122, 9.584, 10.341], [2.138, 6.531, 7.536], [2.01, 1.713, 7.505], [8.868, 10.296, 9.039], [1.949, 7.906, 11.42], [0.143, 5.323, 11.203], [8.128, 4.105, 10.779], [3.814, 0.082, 8.384], [1.738, 9.137, 7.461], [0.332, 5.15, 9.59], [8.703, 10.454, 12.587], [5.743, 7.047, 10.421], [3.791, 0.453, 12.547], [3.58, 0.126, 14.153], [0.465, 4.179, 5.796], [3.65, 2.209, 5.519], [6.38, 8.755, 12.3], [7.326, 10.104, 22.68], [2.078, 3.093, 22.697], [7.665, 8.291, 18.6], [2.078, 10.098, 22.685], [4.522, 6.59, 22.746], [2.269, 8.394, 18.592], [5.95, 3.093, 21.206], [9.766, 3.097, 22.743], [7.326, 3.101, 22.673], [0.705, 10.099, 21.214], [9.767, 6.6, 22.737], [9.039, 4.804, 16.972], [6.599, 0.839, 16.931], [8.778, 10.058, 18.774], [3.488, 3.254, 18.767], [4.934, 3.252, 17.311], [7.67, 4.86, 18.583], [2.078, 6.6, 22.696], [4.522, 3.088, 22.741], [0.708, 3.1, 21.222], [2.331, 4.914, 18.608], [8.763, 3.122, 18.874], [10.091, 4.848, 20.928], [4.96, 10.047, 17.568], [2.114, 8.346, 20.734], [0.959, 10.112, 19.001], [6.243, 10.12, 19.118], [2.706, 1.296, 14.773], [7.362, 8.348, 20.729], [10.237, 6.602, 17.238], [10.089, 8.349, 20.922], [0.968, 6.651, 19.044], [2.117, 4.851, 20.741], [8.62, 8.348, 22.311], [3.37, 1.341, 22.319], [7.766, 1.342, 18.631], [3.505, 6.589, 18.643], [7.364, 4.856, 20.724], [2.433, 1.358, 18.627], [4.521, 10.091, 22.744], [8.996, 8.294, 16.989], [9.767, 10.098, 22.736], [8.617, 1.348, 22.308], [7.361, 1.349, 20.722], [4.063, 1.372, 17.279], [6.201, 8.343, 17.178], [10.09, 1.352, 20.924], [4.834, 1.342, 20.922], [3.491, 10.073, 18.969], [6.261, 6.612, 19.091], [4.84, 4.844, 20.931], [3.37, 8.34, 22.319], [6.226, 2.981, 18.901], [5.033, 6.647, 17.323], [8.618, 4.848, 22.311], [10.159, 10.037, 17.207], [5.952, 10.094, 21.211], [0.98, 3.061, 19.009], [9.184, 1.405, 17.09], [0.99, 8.359, 17.046], [2.114, 1.353, 20.734], [4.838, 8.342, 20.928], [8.797, 6.561, 18.787], [7.327, 6.6, 22.69], [6.211, 4.951, 17.154], [0.708, 6.599, 21.219], [5.956, 6.594, 21.216], [3.373, 4.842, 22.324], [10.259, 3.167, 17.323], [3.72, 4.752, 16.59], [3.678, 8.539, 16.982], [1.046, 4.937, 17.131], [10.32, 8.206, 13.893], [3.085, 9.133, 14.43], [8.87, 7.936, 12.467], [6.8, 3.176, 13.482], [1.228, 1.234, 16.987], [0.953, 4.681, 14.151], [1.54, 1.804, 15.528], [4.377, 6.826, 15.344], [0.187, 6.494, 15.002], [0.083, 0.291, 11.588], [0.58, 3.029, 15.339], [3.62, 8.165, 15.428], [8.752, 0.246, 14.129], [5.101, 0.12, 14.975], [5.748, 2.728, 15.33], [7.559, 1.247, 14.426], [9.808, 9.996, 14.984], [3.785, 5.45, 15.118]]}, "structure_after_r2SCAN": {"cell_angstrom": [10.5, 10.5, 28.0], "elements": "Si O O Si O O O O O O O O O O Si O O O O Si O Si O Si O O O Si O O Si O Si Si O O O O O Si O O Si Si Si Si Si O O O O O O Si Si O O O Si Si Si Si O O O O O O Si Si O O O O Hf O O Hf Hf O O Hf O O O O O Hf Hf O O Hf Hf O O Hf O O O O O Hf O O O Hf Hf Hf O O Hf O O O Hf O O O O O O O O Hf O Hf Hf Hf Hf O O O O O O O O Hf Hf Hf Hf O O O In O O In O In Be O O In O Be Be O O O O Be", "tags": "100111110011010010000000101011011001100100010100000110010011110011111001221221222221111112221121211121212221121212221122112211212111221212221111111111111111111111", "positions_angstrom": [[5.456, 5.524, 9.903], [6.033, 1.217, 6.291], [3.886, 8.082, 8.606], [4.057, 4.556, 12.34], [1.492, 1.614, 12.25], [1.07, 6.599, 11.775], [10.128, 0.565, 9.629], [6.613, 4.511, 10.395], [4.447, 2.524, 8.017], [1.002, 2.716, 5.254], [3.875, 2.958, 12.22], [5.447, 4.843, 13.138], [8.086, 0.843, 7.976], [1.636, 8.072, 9.813], [3.244, 1.565, 8.547], [6.092, 9.52, 7.823], [0.568, 4.163, 12.08], [9.304, 9.105, 8.025], [6.905, 5.936, 6.019], [1.547, 9.244, 5.857], [5.449, 5.414, 8.27], [9.769, 4.477, 8.486], [0.288, 3.91, 7.386], [2.596, 6.413, 5.98], [8.086, 2.993, 11.91], [10.462, 9.365, 5.578], [8.015, 9.527, 10.201], [6.982, 0.121, 6.993], [3.007, 5.076, 13.528], [4.108, 5.117, 10.791], [2.14, 1.703, 5.868], [8.975, 5.423, 11.242], [5.182, 8.268, 11.286], [4.805, 9.402, 8.794], [7.857, 9.764, 5.924], [8.872, 3.495, 9.414], [3.602, 7.895, 11.691], [8.753, 5.523, 7.796], [1.642, 5.239, 5.382], [2.998, 1.686, 11.724], [5.622, 3.816, 6.118], [9.032, 7.354, 5.962], [8.516, 5.862, 6.232], [6.326, 1.129, 15.093], [4.952, 2.414, 6.466], [7.972, 9.099, 11.778], [9.152, 8.893, 6.39], [4.192, 6.049, 5.961], [2.104, 0.169, 5.316], [2.278, 7.878, 5.275], [9.487, 4.816, 5.371], [2.925, 1.777, 10.102], [1.157, 9.09, 12.195], [5.515, 5.344, 6.634], [2.284, 7.912, 8.358], [5.141, 9.564, 10.332], [2.138, 6.531, 7.536], [2.01, 1.713, 7.505], [8.871, 10.304, 9.015], [1.971, 7.921, 11.385], [0.127, 5.373, 11.138], [8.139, 4.113, 10.737], [3.814, 0.082, 8.384], [1.738, 9.137, 7.461], [0.321, 5.222, 9.535], [8.764, 10.441, 12.434], [5.785, 7.021, 10.43], [3.859, 0.428, 12.354], [3.647, 0.099, 13.948], [0.465, 4.179, 5.796], [3.65, 2.209, 5.519], [6.411, 8.763, 12.271], [7.442, 10.073, 22.31], [2.194, 3.062, 22.327], [7.76, 8.27, 18.229], [2.194, 10.066, 22.315], [4.637, 6.559, 22.376], [2.375, 8.356, 18.237], [6.066, 3.062, 20.836], [9.881, 3.066, 22.373], [7.441, 3.069, 22.303], [0.821, 10.067, 20.843], [9.883, 6.569, 22.367], [9.126, 4.767, 16.63], [6.679, 0.824, 16.63], [8.881, 10.029, 18.435], [3.586, 3.237, 18.434], [5.011, 3.228, 16.997], [7.761, 4.83, 18.22], [2.194, 6.569, 22.326], [4.637, 3.057, 22.371], [0.823, 3.068, 20.852], [2.423, 4.886, 18.222], [8.861, 3.104, 18.541], [10.206, 4.817, 20.558], [5.055, 10.012, 17.242], [2.23, 8.314, 20.363], [1.072, 10.076, 18.658], [6.355, 10.072, 18.762], [2.849, 1.322, 14.558], [7.478, 8.316, 20.358], [10.315, 6.578, 16.903], [10.205, 8.318, 20.552], [1.074, 6.601, 18.672], [2.233, 4.819, 20.37], [8.736, 8.317, 21.94], [3.486, 1.309, 21.948], [7.87, 1.315, 18.288], [3.612, 6.551, 18.286], [7.48, 4.824, 20.354], [2.545, 1.322, 18.281], [4.637, 10.059, 22.374], [9.093, 8.271, 16.631], [9.883, 10.067, 22.366], [8.733, 1.317, 21.937], [7.477, 1.318, 20.352], [4.163, 1.342, 16.976], [6.302, 8.315, 16.808], [10.205, 1.32, 20.553], [4.95, 1.31, 20.552], [3.594, 10.034, 18.636], [6.361, 6.58, 18.715], [4.955, 4.813, 20.561], [3.486, 8.309, 21.949], [6.332, 2.966, 18.553], [5.138, 6.618, 16.965], [8.733, 4.817, 21.94], [10.27, 10.023, 16.899], [6.068, 10.063, 20.841], [1.087, 3.045, 18.645], [9.27, 1.381, 16.765], [1.093, 8.331, 16.696], [2.23, 1.322, 20.364], [4.954, 8.311, 20.558], [8.885, 6.535, 18.435], [7.443, 6.568, 22.319], [6.309, 4.912, 16.779], [0.824, 6.568, 20.849], [6.072, 6.563, 20.846], [3.489, 4.81, 21.954], [10.332, 3.132, 17.0], [3.813, 4.735, 16.271], [3.78, 8.505, 16.665], [1.147, 4.897, 16.72], [10.355, 8.237, 13.73], [3.09, 9.132, 14.207], [8.884, 7.918, 12.35], [6.703, 3.279, 13.273], [1.32, 1.174, 16.666], [0.944, 4.667, 14.005], [1.586, 1.747, 15.212], [4.446, 6.819, 15.001], [0.161, 6.482, 14.756], [0.151, 0.372, 11.516], [0.58, 2.921, 15.023], [3.687, 8.136, 15.132], [8.839, 0.31, 13.936], [5.18, 0.034, 14.73], [5.725, 2.652, 15.025], [7.628, 1.259, 14.19], [9.932, 10.066, 14.745], [3.886, 5.426, 14.805]]}, "run_times": ["melt and quench of 2 cells with the learned potential PET-MAD, 64 runs (162 atoms): 2,107 to 5,176 s each on 4 vCPUs (AMD EPYC, Intel Xeon).", "r²SCAN relaxation, 128 runs (162 atoms): 114 to 849 s each on 16 vCPUs (AMD EPYC, Intel Xeon).", "HSE06 single point, 4 runs (162 atoms): 663 to 802 s each on 16 vCPUs (Intel Xeon)."]}